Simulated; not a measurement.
{"property": "binding energies and charge levels of a defect pair", "host": "silicon", "formula": "Si", "space_group": "Fd-3m", "defect": "B on a site of Si next to S on a site of Si", "symbol": "B_Si–S_Si", "method": "The defects' values and the gaps are calculated by DFT, and not measured. The main ones are the hybrid HSE06's, with r²SCAN's beside them where those were obtained. The program is the DFT code, a plane-wave PAW code, at 420 eV, with one mean-value k-point in each supercell. In every functional the cell is held at r²SCAN's lattice, and the host's sites and the distances between them are r²SCAN's. At each charge r²SCAN relaxed many starts in the small cell (sites, bonds made or broken, spins and random moves), and the best of those in the main cell. HSE06 then relaxed the best few at the charges that might be stable, with further starts where a carrier might settle on one atom. In the main cell the lowest states' energies add r²SCAN's change from that k-point to a 2×2×2 mesh. Charged cells have Kumagai and Oba's correction (Phys. Rev. B 89, 195205), by our own code, with the static permittivity. Band edges are the perfect crystal's in the same functional, a hybrid's from a coarse mesh plus r²SCAN's change to a fine one, and they aren't shifted to the measured gap. As a check of the size, r²SCAN's lowest structures were relaxed again in the large cell. There is no spin–orbit coupling, dispersion term or vibrational energy. Each run's spin is collinear and fixed. Open shells with no net spin were tried only on dangling bonds in a covalent crystal, or where some moments had turned over by themselves. Holes on separate anions were mostly tried only with parallel spins, so their net spin is undecided.", "known_error": "Against 60 measured levels of pairs, most of them in Si and none a deep one in an oxide, this method's HSE06 missed by 0.09 eV on average and by at most 0.42, so close levels or spins may be in the wrong order, and 14 of the 60 came out metastable or at or beyond a band's edge. Against 18 measured binding energies HSE06 missed by 0.21 eV on average and by at most 0.74, nearly always binding too strongly. Other functionals' values weren't checked against measurements. Levels in wide-gap oxides and nitrides are probably less sure, since they move with the share of exact exchange. The large cell moved about 95% of r²SCAN's levels and bindings by 0.09 eV or less, though it tends to move a layered host's further. Searching 61 defects again, with three times the random moves, found a lower state in HSE06 for 5 of them, by 0.2 to 0.5 eV, and at 7 of 183 stable charges.", "definitions": "The two parts are nearest neighbours of their kinds of site, and an interstitial lies beside its partner or on an atom beside it. A binding energy is the separate parts' energy less the pair's, so it's positive where they attract. At a fixed charge the parts share it in the cheapest way that their counted states allow, which may leave a hole (h⁺) or an electron (e⁻) to the crystal. At a given Fermi level each has its own stable charge, and electrons come and go at that level. A neutral defect is the lowest of its neutral state and its charged ones with their carriers given to the crystal, at the band's edge or self-trapped. Each charge has the lowest sites, shape and spin that were found for it, so a level may join states on unlike sites. Levels are thermodynamic. Stable charges, structures and unlabelled values are HSE06's. A level at or just beyond an edge is of a localised state, and may lie inside the real gap, above all where HSE06's is too narrow. Another functional's values are for the same charges, from its own valence band, and may lie outside its own gap. They're left out where no such state was obtained in it, or its lowest isn't counted. A state isn't counted if a carrier has over 30% of its weight spread on the far half of the atoms, so shallow, hydrogen-like levels are missing, and such a donor or acceptor shows as charged across the gap. Nor is one in which the host breaks down at an extreme charge, by joining its anions with more holes than the parts bring or by further atoms leaving their sites, though most that have a milder charge's shape do count, as do most pairs with v_O at +2. Such states weren't searched in full. A state's energy is its cell's less the perfect cell's, with its electrons exchanged at the valence band's top and no reservoir for its atoms. Its nearest atoms are in Å from its middle. An atom's moment is the spin in its share of the cell, which can be a neighbour's dangling bond's. A small v is a vacancy.", "notes_with_values_in_HSE06_unless_they_name_another_method": [], "band_gap_eV": {"HSE06": 1.14, "r2SCAN": 0.77}, "binding_energies": {"at_fixed_charge": [{"reaction": "B_Si(-1) + S_Si(+2) → B_Si–S_Si(+1)", "binding_eV": {"HSE06": 0.7, "r2SCAN": 0.72, "r2SCAN_in_the_large_cell": 0.71}}, {"reaction": "B_Si(-1) + S_Si(+1) → B_Si–S_Si(0)", "binding_eV": {"HSE06": 0.39, "r2SCAN": 0.42, "r2SCAN_in_the_large_cell": 0.42}}], "by_fermi_level_in_HSE06": [{"fermi_level": "the valence band's top", "reaction": "B_Si(-1) + S_Si(+2) → B_Si–S_Si(+1)", "binding_eV": {"HSE06": 0.7}}, {"fermi_level": "mid-gap", "reaction": "B_Si(-1) + S_Si(+1) → B_Si–S_Si(+1) + e⁻", "binding_eV": {"HSE06": 0.67}}, {"fermi_level": "the conduction band's bottom", "reaction": "B_Si(-1) + S_Si(0) → B_Si–S_Si(0) + e⁻", "binding_eV": {"HSE06": 0.16}}], "between_neutral_defects_in_HSE06": {"binding_eV": {"HSE06": 1.3}, "with_their_carriers_in_the_crystal": ["B_Si(-1)"]}, "further_apart_in_r2SCAN": {"charge": 1, "about": "Some pairings beyond nearest neighbours, on the nearest pair's kinds of site, each relaxed once at its spin, with no search. A negative energy means that it's bound more strongly.", "pairings": [{"sites_apart_Å": 3.85, "energy_above_the_nearest_pair_eV": {"r2SCAN": 0.0}}, {"sites_apart_Å": 4.52, "energy_above_the_nearest_pair_eV": {"r2SCAN": 0.13}}, {"sites_apart_Å": 5.45, "energy_above_the_nearest_pair_eV": {"r2SCAN": 0.22}}]}}, "stable_charges_in_HSE06": [1, 0], "charge_transition_levels": [{"transition": "(+1/0)", "above_valence_band_eV": {"HSE06": 0.85, "r2SCAN": 0.52, "r2SCAN_in_the_large_cell": 0.52}, "below_conduction_band_in_HSE06_eV": 0.3}], "parts_alone": {"B_Si": {"stable_charges_in_HSE06": [-1], "charge_transition_levels": []}, "S_Si": {"stable_charges_in_HSE06": [2, 1, 0], "charge_transition_levels": [{"transition": "(+2/+1)", "above_valence_band_eV": {"HSE06": 0.54, "r2SCAN": 0.22, "r2SCAN_in_the_large_cell": 0.22}, "below_conduction_band_in_HSE06_eV": 0.61}, {"transition": "(+1/0)", "above_valence_band_eV": {"HSE06": 0.91, "r2SCAN": 0.58, "r2SCAN_in_the_large_cell": 0.57}, "below_conduction_band_in_HSE06_eV": 0.24}]}}, "states": [{"method": "HSE06, with r²SCAN's change to the finer mesh in its energy", "charge": 1, "stable_for_fermi_levels_eV": [0.0, 0.85], "net_spin_μB": 0, "structure": "One B lies 0.51 Å from a 4-fold site of Si, with 3 Si at 2.05 Å. One S lies on a 4-fold site of Si, with 3 Si at 2.33 Å and 1 B at 2.99 Å. Those two atoms are 2.99 Å apart.", "energy_eV": {"HSE06": 214.902}, "of_which_Kumagai_Oba_correction_eV": 0.077, "nearest_atoms": ["B -0.86 0.86 0.86", "S 0.86 -0.86 -0.86", "Si -1.85 -0.64 1.85", "Si -1.85 1.84 -0.64", "Si 0.64 1.85 1.85", "Si 2.18 -2.19 0.52", "Si -0.52 -2.19 -2.18", "Si 2.19 0.52 -2.19"]}, {"method": "HSE06, with r²SCAN's change to the finer mesh in its energy", "charge": 0, "stable_for_fermi_levels_eV": [0.85, 1.14], "net_spin_μB": 1, "structure": "One B lies 0.55 Å from a 4-fold site of Si, with 3 Si at 2.01 to 2.02 Å. One S lies on a 4-fold site of Si, with 3 Si at 2.32 Å. Those two atoms are 3.06 Å apart. Its largest moments, in μB, are 0.37 on B.", "energy_eV": {"HSE06": 215.749}, "of_which_Kumagai_Oba_correction_eV": 0, "nearest_atoms": ["B -0.88 0.89 0.88", "S 0.88 -0.89 -0.88", "Si -1.84 1.84 -0.61", "Si 0.61 1.84 1.84", "Si -1.84 -0.61 1.84", "Si 2.19 0.51 -2.19", "Si 2.19 -2.20 0.51", "Si -0.51 -2.20 -2.20"], "next_state_found": {"method": "HSE06, with r²SCAN's change to the finer mesh in its energy", "higher_by_eV": {"HSE06": 0.1}, "net_spin_μB": 1, "structure": "One B lies on a 4-fold site of Si, with 3 Si at 2.07 to 2.11 Å and 1 S at 2.11 Å. One S lies 0.34 Å from a 4-fold site of Si, with 1 B at 2.11 Å and 3 Si at 2.33 to 2.87 Å. Those two atoms are 2.11 Å apart. Its largest moments, in μB, are 0.44 on Si."}}, {"method": "HSE06, with r²SCAN's change to the finer mesh in its energy", "charge": -1, "stable_for_fermi_levels_eV": null, "net_spin_μB": 0, "structure": "One B lies 0.52 Å from a 4-fold site of Si, with 3 Si at 2.01 to 2.03 Å. One S lies on a 4-fold site of Si, with 3 Si at 2.33 to 2.36 Å and 1 B at 2.97 Å. Those two atoms are 2.97 Å apart.", "energy_eV": {"HSE06": 216.999}, "of_which_Kumagai_Oba_correction_eV": 0.106}], "search": {"charges_tried": [-3, -2, -1, 0, 1, 2, 3], "r2SCAN_relaxations_in_the_small_cell": 344, "r2SCAN_relaxations_in_the_main_cell": 17, "HSE06_relaxations": 6}, "host_crystal": {"lattice": "relaxed in r²SCAN", "primitive_cell_Å": ["0.0000 2.7221 -2.7221", "-2.7221 -2.7221 0.0000", "0.0000 2.7221 2.7221"], "atoms_Å": ["Si -2.0415 0.6805 -2.0416", "Si -0.6805 2.0416 2.0416"], "static_permittivity_in_r2SCAN_xx_yy_zz": [11.7, 11.7, 11.7], "supercells": {"small": {"atoms": 64, "nearest_image_Å": 10.9}, "main": {"atoms": 216, "nearest_image_Å": 16.3, "matrix": [[-3, -6, -3], [-3, 0, 3], [-3, 0, -3]], "k_point": [0.23, -0.23, -0.25]}, "large": {"atoms": 512, "nearest_image_Å": 21.8}}}, "run_times": ["search of many r²SCAN relaxations, four at a time, in the small cell, 11 runs (64 atoms): 269 to 995 s each on 16 vCPUs (AMD EPYC, Intel Xeon).", "r²SCAN relaxation, in the main cell, 21 runs: 70 to 541 s each on 8 vCPUs (AMD EPYC, Intel Xeon).", "HSE06 band edges, in the primitive cell (2 atoms): 7 s on 32 vCPUs (AMD EPYC).", "r²SCAN band edges, in the primitive cell, 2 runs (2 atoms): 6 to 14 s each on 32 vCPUs (AMD EPYC).", "HSE06 relaxation, in the main cell, 7 runs: 7 to 23 s each on one H100.", "r²SCAN single point, in the main cell on 2×2×2 k-points, 14 runs: 87 to 357 s each on 16 vCPUs (AMD EPYC).", "r²SCAN single point, in the main cell, 5 runs: 64 to 275 s each on 8 vCPUs (AMD EPYC, Intel Xeon).", "r²SCAN relaxation, in the large cell: 113 s on 32 vCPUs (AMD EPYC).", "r²SCAN relaxation, in the large cell, 3 runs: 10 to 14 s each on one H100."]}